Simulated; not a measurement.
{"formula": "Zr4V4Ni3Ru", "space_group": "Amm2", "property": "magnetic ordering temperature, exchange couplings and magnons", "method": {"name": "r²SCAN linear response, with a classical Monte Carlo", "program": "The DFT code and UppASD 6.0.2"}, "notes": ["The spins are turned slightly, with all the electrons free to relax, and the energy is mapped on E = −Σ J e·e over pairs of unit vectors, so a positive J favours parallel spins.", "The model leaves out anisotropy, which can hold a collinear order against a small gain.", "The Curie–Weiss temperature is much rougher than an ordering temperature, and can have the wrong sign where couplings compete.", "A coupling's neighbours are the number of such pairs that an atom of its first site has, on average.", "An element's sites are numbered as they come in the structure.", "The remaining notes are on the crystal's structure and ground state.", "r²SCAN can give a metal moments that are too large, or that the real one lacks, and can choose the wrong order."], "caution": "Some of these results are doubtful; see the notes after them.", "values": {"curie_temperature_K": null, "mean_field_temperature_K": 331, "curie_weiss_temperature_K": 197, "model_keeps_the_order": false, "magnon_bandwidth_meV": null, "mean_spins_with_what_they_induce_μB": {"V1": 1.71, "V2": 0.26}, "chief_couplings": [{"pair": "V2–V2", "distance_Å": 2.54, "neighbours": 1, "spins": "parallel", "J_meV": -1.6}, {"pair": "V2–V2", "distance_Å": 2.56, "neighbours": 1, "spins": "parallel", "J_meV": -4.2}, {"pair": "V1–V2", "distance_Å": 2.67, "neighbours": 2, "spins": "opposed", "J_meV": -10.5}, {"pair": "V1–V1", "distance_Å": 3.92, "neighbours": 1, "spins": "parallel", "J_meV": -1.7}, {"pair": "V1–V1", "distance_Å": 4.45, "neighbours": 1, "spins": "parallel", "J_meV": -5.2}, {"pair": "V1–V1", "distance_Å": 5.06, "neighbours": 4, "spins": "parallel", "J_meV": 8.1}, {"pair": "V1–V1", "distance_Å": 5.1, "neighbours": 2, "spins": "parallel", "J_meV": 5.5}, {"pair": "V1–V1", "distance_Å": 6.4, "neighbours": 4, "spins": "parallel", "J_meV": 3.7}, {"pair": "V1–V1", "distance_Å": 6.43, "neighbours": 2, "spins": "parallel", "J_meV": 3.6}]}, "structure": {"cell": {"a": 8.372, "b": 5.1, "c": 8.737}, "sites": [["Zr", "4c", 0.191, 0, 0], ["Zr", "4c", 0.3193, 0, 0.3324], ["V", "4c", 0.266, 0, 0.6686], ["V", "4d", 0, 0.2488, 0.253], ["Ni", "2b", 0.5, 0, 0.8397], ["Ni", "4e", 0.5, 0.2443, 0.0828], ["Ru", "2a", 0, 0, 0.4992]], "relaxed_in": "r²SCAN", "starting_structure": "a calculated one, made by putting other elements into a structure from the Materials Project or the Crystallography Open Database and relaxing it with the learned potential PET-OMat"}, "ground_state": {"method": "r²SCAN", "program": "dft", "energy_above_hull_meV_per_atom": 60, "magnetic_order": "ferrimagnetic", "kind_of_order_is_decided_in_this_method": false}, "notes_on_the_results": {"notes": ["In this calculation it is a metal. The moments on Zr2 (0.14 μB), Ni1 (0.33 μB) and Ni2 (0.33 μB) count as induced, and not as spins. Induced moments are by Hirshfeld's partitioning. The spins of V2 are given the atoms' own moments, by Hirshfeld's partitioning, since the DFT code's figure for the moment that turns with each is much smaller, or of the other sign. The magnons depend on that choice, and are rough.", "All of one atom's couplings add up to: V1 +81.8, V2 +15.4 meV. In such a sum each counts as positive where it favours this order. The model fades them out between 12 and 24 Å, and each sum is of the faded ones, though the chief couplings are given whole. In the model, parallel spins lie 23 meV per spin above this order, with the structure held.", "Cooled in UppASD, the model ends in a spiral or canted state, 0.13 meV per spin below this order. That gain is 0.5% of the cooled state's energy. In that state the V1–V2 pairs at 2.67 Å that are opposed in this order have a mean cosine of −0.86, and the V1–V1 pairs at 6.74 Å that are parallel in this order have a mean cosine of +0.47.", "In a classical Monte Carlo (UppASD) the cooled state orders at 252 K, against 331 K in mean field. Since that state isn't the collinear order that was calculated, only the mean-field figure, which is nearly the same for both, is given as a value. Pairs with the small moments of V2 carry 43% of the couplings. Such moments change their size as they turn, which the model leaves out, so the temperatures are rough. In a ferrimagnet the Curie–Weiss temperature describes only the susceptibility far above the transition, and says little about the transition itself.", "The response is on a k-mesh of 500 points, with a smearing of 0.1 eV.", "A metal's distant couplings converge slowly. In our test on 142 metals of up to 16 atoms, by the force theorem, a k-mesh 1.5 times as fine, with the couplings faded out by 36 Å, changed the mean-field temperature by a median 1%. It changed those stiffnesses and magnon speeds that we would give as values by a median 3%, and one in ten by over 14%, and it reversed the order's stability against small turns in 9 of the metals.", "The remaining notes are on the crystal's structure and ground state.", "The magnetic order is undecided, since the lowest states are too close to rank with confidence."]}, "run_times": {"this_property": ["r²SCAN single point (12 atoms, 96 k-points, spin-polarised, light settings): 33 s on 4 vCPUs (Intel Xeon).", "r²SCAN single point with exchange couplings (12 atoms, 500 k-points, spin-polarised): 36 min on 16 vCPUs (Intel Xeon).", "UppASD, classical Heisenberg Monte Carlo temperature scan with the model's ground state (4 spins and 2,496 couplings per cell, supercells of some thousands of spins): 8.7 min on 2 vCPUs (AMD EPYC).", "Together these used 9.8 vCPU-hours."]}}